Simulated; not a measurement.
{"formula": "Rb8Br5Cl3", "space_group": "R-3m", "property": "orbital make-up of the electronic states", "method": {"name": "r²SCAN+rVV10, with Löwdin's projections of the states", "program": "our DFT code", "known_error": "In our tests on 61 crystals, our DFT code and VASP agreed within 0.05 eV on a centre and 1 point on a share nine times in ten, but another choice of orbitals often changes a share by 10 to 60% of itself, and typically moves a centre by 0.1 eV, or by 0.3 for an early metal's d and 0.7 for a metal's p."}, "notes": ["Our DFT code projects the states on free atoms' orbitals, made orthogonal by Löwdin's method, and our own script averages over energy, so counts and shares are approximate.", "A shell's centre is the mean energy of the middle 80% of its filled states, over all its element's atoms, and its marks are the means around their 10% and 90% points. Its count includes its share of the bonds, so a formally empty shell has one too.", "Energies are from the valence-band top, and states are counted down to −17 eV. A shell may have gaps between its marks, so its centre is a mean and needn't be a level. Weight in a distant band can pull a mark far out, and the centre too.", "The shares of the highest filled and the lowest empty state are means over any states that are degenerate with them. Those within 0.3 eV can differ, since a flatter band nearby can outweigh that state.", "These states are calculated without spin–orbit coupling, which would split Br 4p and Rb 4p.", "The remaining notes are on the crystal's structure and ground state.", "The gap of a halide in r²SCAN+rVV10 is typically 25 to 35% too narrow, by our tests."], "caution": "Some of these results are doubtful; see the notes after them.", "values": {"filled_shells": {"Rb 4p": {"electrons_per_atom": 6.0, "centre_eV": -8.63, "lower_mark_eV": -8.7, "upper_mark_eV": -8.6}, "Br 4p": {"electrons_per_atom": 5.8, "centre_eV": -0.33, "lower_mark_eV": -0.7, "upper_mark_eV": -0.1}, "Cl 3p": {"electrons_per_atom": 5.8, "centre_eV": -0.76, "lower_mark_eV": -1.0, "upper_mark_eV": -0.5}}, "shares_within_0.3_eV_of_the_valence_band_top_percent": {"Br 4p": 93, "Cl 3p": 4, "the rest": 2}, "shares_within_0.3_eV_of_the_conduction_band_bottom_percent": {"Br 4p": 1, "Cl 3p": 1, "the rest": 98}, "shares_of_the_highest_filled_state_percent": {"Br 4p": 93, "Cl 3p": 6, "the rest": 1}, "shares_of_the_lowest_empty_state_percent": {"the rest": 100}}, "structure": {"cell": {"a": 9.524, "c": 23.336}, "sites": [["Rb", "6c", 0, 0, 0.254], ["Rb", "18h", 0.1639, 0.8361, 0.5861], ["Br", "3a", 0, 0, 0], ["Br", "3b", 0, 0, 0.5], ["Br", "9d", 0.5, 0, 0.5], ["Cl", "9e", 0.5, 0, 0]], "relaxed_in": "r²SCAN+rVV10", "starting_structure": "a calculated one from the Alexandria database"}, "ground_state": {"method": "r²SCAN+rVV10", "program": "our DFT code", "energy_above_hull_meV_per_atom": 8, "magnetic_order": "none"}, "notes_on_the_results": {"notes": ["The highest energy at which Rb 4p holds most of the states is −8.49 eV, and the next band begins 7.35 eV above that.", "The rest of the states lies in shells that aren't named, such as most elements' outer s, or in no orbital, as between the atoms. At the conduction-band bottom it is so large that the named shells are a poor description. Most metals' empty p shells aren't projected on, so their neighbours' counts and shares take in part of that weight."]}, "run_times": {"this_property": ["Our DFT code, r²SCAN+rVV10 single point with density of states (16 atoms, 4×4×4 k-mesh, 7×7×7 k-mesh for the density of states): 32 s on 16 vCPUs (Intel Xeon)."]}}